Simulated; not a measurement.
{"formula": "InCrF5", "space_group": "Immm", "property": "refractive index and optical absorption", "method": {"name": "r²SCAN+U by independent particles, moved to HSE06's gap, without excitons, local fields, phonons or spin–orbit coupling", "program": "dft", "known_error": "We have no test on magnets, and in our tests on 54 other crystals with direct gaps over 1.2 eV, it missed the refractive index measured below the gap by 3% on average."}, "notes": ["In a magnet one shift for all transitions is crude, and those within an ion's own shell, which colour many such crystals, are missing.", "Spin–orbit coupling, which is left out, may change the gap and this spectrum.", "The onsets share the error of HSE06's gap. In our tests on 44 magnetic insulators of 3d metals, HSE06 missed the measured gap, mostly an edge of absorption, by 0.7 eV on average, and was usually too wide.", "The remaining notes are on the crystal's structure and ground state.", "In our tests on five chlorides and bromides, the gap in r²SCAN with a U was up to 1.5 eV too narrow. We have tested no fluoride, whose gap may be several eV too narrow.", "r²SCAN+U can choose the wrong magnetic order, or give one to a crystal that really has none."], "caution": "Some of these results are doubtful; see the notes after them.", "structure": {"cell": {"a": 4.028, "b": 6.583, "c": 8.017}, "sites": [["In", "2a", 0, 0, 0], ["Cr", "2c", 0.5, 0.5, 0], ["F", "2b", 0, 0.5, 0.5], ["F", "4g", 0, 0.3137, 0], ["F", "4i", 0, 0, 0.2594]], "relaxed_in": "r²SCAN+U (U = 1 eV on Cr)", "starting_structure": "a calculated one from the Alexandria database"}, "values": {"refractive_index_at_long_wavelengths": 1.47, "electronic_permittivity": 2.15, "refractive_index_at_589_nm": 1.48, "birefringence_at_long_wavelengths": 0.006, "birefringence_at_589_nm": 0.006, "abbe_number": 54, "onset_of_direct_absorption_at_1_per_μm_eV": 4.52, "onset_above_band_gap_eV": 1.29, "onset_of_direct_absorption_at_10_per_μm_eV": 7.05, "direct_absorption_at_589_nm_per_μm": 0, "efficiency_of_an_ideal_solar_cell_0.5_μm_thick_by_direct_absorption_percent": 0.7}, "ground_state": {"method": "r²SCAN+U", "program": "dft", "energy_above_hull_meV_per_atom": 133, "magnetic_order": "antiferromagnetic"}, "notes_on_the_results": {"notes": ["Every transition is moved up by 1.36 eV, which makes the least direct gap 3.23 eV, as in HSE06. That is also its band gap.", "The transition across r²SCAN+U's least direct gap is forbidden or nearly so: its Kane energy 2|p|²/m is under 0.01 eV. No transition at that point up to 3.0 eV higher has a mean Kane energy of 1 eV.", "Direct absorption that is under 1 per μm, but can still matter in a thick piece, begins at the least direct gap of 3.23 eV.", "Some polarisation reaches 1 per μm at 3.61 eV, but from 3.89 to 4.05 eV none does, and only at 6.52 eV do they all. By axis, it is first reached at 3.64 eV along a, 3.72 eV along b and 6.52 eV along c. In between, the strongest absorption falls back to 0.26 per μm, at 3.98 eV.", "Up to 10 eV, the mean ε₂, smoothed by 0.1 eV, has peaks of 0.26 at 7.1 eV, 1.0 at 7.9 eV and 1.5 at 8.9 eV.", "A weaker band lies below the main absorption, and the onset at 1 per μm may be either's."]}, "run_times": {"this_property": ["HSE06 single point with band energies (14 atoms, 45 k-points, bands at 6 k-points, spin-polarised): 36 s on 16 vCPUs (AMD EPYC).", "r²SCAN+U single point with independent-particle optics (14 atoms, 180 k-points, 117 bands, k·p interpolation between the k-points, spin-polarised): 48 s on 16 vCPUs (AMD EPYC).", "r²SCAN+U single point with independent-particle optics (14 atoms, 180 k-points, 1 k-point for the optics, 31 empty bands, spin-polarised): 30 s on 16 vCPUs (AMD EPYC).", "Together these used 30 vCPU-minutes."]}}